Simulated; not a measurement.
{"formula": "Li2CdGeS4", "space_group": "Pmn2_1", "property": "a calculation that gave no result", "of": "relaxed structure and ground state", "method": {"name": "r²SCAN", "program": "ABINIT 10.8.3", "in_general": "The crystal is relaxed with density functional theory in ABINIT, a plane-wave PAW code, using r²SCAN, a meta-GGA functional, with spin. DFT starts from a learned potential's guess (PET-MAD or PET-OMat) where that lies near the starting structure, and from the starting structure too where the guess goes far. A few collinear magnetic orders are tried wherever a moment survives, and the relaxation keeps the starting symmetry unless such an order lowers it. All this is at 0 K, for perfectly ordered crystals, without zero-point energy, spin–orbit coupling, a Hubbard U or long-range dispersion forces. ABINIT's PAW files are the JTH set, which was made with PBE."}, "notes": ["Its times may leave out other runs that it had begun."], "structure": {"relaxed_in": null, "starting_structure": "a measured one from the Crystallography Open Database", "before_relaxation": {"space_group": "Pmn2_1", "cell": {"a": 7.737, "b": 6.85, "c": 6.369}, "sites": [["Li", "4b", 0.2454, 0.1689, 0], ["Cd", "2a", 0, 0.3525, 0.4947], ["Ge", "2a", 0, 0.6739, 0.9981], ["S", "2a", 0, 0.3659, 0.8947], ["S", "2a", 0, 0.6928, 0.3441], ["S", "4b", 0.2293, 0.8313, 0.8768]]}}, "notes_on_the_results": {"notes": ["The electrons did not reach self-consistency."]}, "run_times": {"this_calculation": ["ABINIT, r²SCAN single point, with its SCF unconverged, 2 runs (16 atoms, 3×3×3 k-mesh, spin-polarised, light settings): 2.3 to 3.0 h each on 16 vCPUs.", "ABINIT, check of an input that wasn't run, unfinished: 1 s on 16 vCPUs (Intel Xeon).", "Together these used 85 vCPU-hours."]}}